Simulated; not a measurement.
{"formula": "NbMoRh6", "space_group": "P4/mmm", "property": "relaxed structure and formation energy", "method": {"name": "r²SCAN", "program": "dft", "known_error": "On alloys and other crystals with few anions or none in our tests, it missed measured formation enthalpies by 0.05 eV per atom and volumes by 1.5% on average. Its competing phases and elements may have used any of our builds. Put on one zero, their energies agreed within 0.13 meV per atom in nine of ten, but about one magnetic run in fifty ended in another state."}, "notes": ["A learned potential took the relaxation's first steps, and DFT finished it. No distortion of lower symmetry was looked for, except any that an order of spins or orbitals brings, so the crystal may be unstable against one.", "The hull is built from a list of measured and predicted phases of these elements, in the same method. Most of those were relaxed by a learned potential and then loosely by DFT, which in a few left the potential's cell as it was.", "In our tests the cohesive energies of 22 transition metals missed by 0.4 eV per atom on average, and a compound carries its elements' errors in proportion.", "The states at the Fermi level are averaged over about 0.1 eV.", "A label such as Rh1 counts that element's sites, in the structure's order.", "The formation energy is relative to bcc Nb, bcc Mo and fcc Rh.", "Our list of phases has no other structure of this formula, so none was compared."], "structure": {"cell": {"a": 5.444, "c": 3.846}, "sites": [["Nb", "1a", 0, 0, 0], ["Mo", "1c", 0.5, 0.5, 0], ["Rh", "2f", 0, 0.5, 0], ["Rh", "4k", 0.2539, 0.2539, 0.5]], "relaxed_in": "r²SCAN", "before_relaxation": {"source": "a calculated one from the Alexandria database", "space_group": "P4/mmm", "cell": {"a": 5.494, "c": 3.884}, "sites": [["Nb", "1a", 0, 0, 0], ["Mo", "1c", 0.5, 0.5, 0], ["Rh", "2f", 0, 0.5, 0], ["Rh", "4k", 0.2533, 0.2533, 0.5]]}}, "values": {"formation_energy_eV_per_atom": -0.391, "energy_above_hull_meV_per_atom": 30, "cohesive_energy_eV_per_atom": 5.98, "band_gap_eV": 0.0, "states_at_fermi_level_per_eV_per_atom": 0.59, "unenhanced_sommerfeld_coefficient_mJ_per_K2_per_mol_of_atoms": 1.39, "density_g_per_cm3": 11.75, "volume_Å3_per_atom": 14.25, "magnetic_order": "none", "dimensions_of_bonding": 3, "is_polar": false, "nearest_neighbours_Å": {"Rh–Rh": 2.68, "Mo–Rh": 2.7, "Nb–Rh": 2.72}, "neighbours": {"Nb": "12 Rh (4 at 2.72 and 8 at 2.74 Å) [cuboctahedron]", "Mo": "12 Rh (8 at 2.70 and 4 at 2.72 Å) [cuboctahedron]", "Rh1": "8 Rh at 2.72 Å, 2 Nb at 2.72 Å and 2 Mo at 2.72 Å [cuboctahedron]", "Rh2": "8 Rh (2 at 2.68, 4 at 2.72 and 2 at 2.76 Å), 2 Mo at 2.70 Å and 2 Nb at 2.74 Å [cuboctahedron]"}, "shortest_distances_of_other_pairs_Å": {"Nb–Nb": 3.85, "Mo–Mo": 3.85, "Nb–Mo": 3.85}, "lowest_mixture_of_other_formulas": [{"formula": "MoRh3", "space_group": "P6_3/mmc", "share_of_atoms": 0.5, "formation_energy_eV_per_atom": -0.262, "structure_is_from": "the Materials Project"}, {"formula": "NbRh3", "space_group": "P6_3/mmc", "share_of_atoms": 0.5, "formation_energy_eV_per_atom": -0.582, "structure_is_from": "the Materials Project"}], "energy_above_that_mixture_meV_per_atom": 30}, "notes_on_the_results": {"notes": ["No lower state came from starting with parallel spins."]}, "run_times": {"relaxation_and_ground_state": ["The learned potential PET-MAD, first guess at the structure, which DFT may not use (8 atoms): 14 s on 4 vCPUs (AMD EPYC).", "r²SCAN single point, 5 runs (8 atoms): from 9 s (300 k-points, light settings) to 19 s (72 k-points, spin-polarised) on 4 vCPUs (Intel Xeon), summing to 75 s.", "r²SCAN relaxation (8 atoms, 320 k-points, 5 steps): 20 s on 4 vCPUs (Intel Xeon).", "r²SCAN single point with band energies (8 atoms, 350 k-points, bands at 194 k-points): 24 s on 4 vCPUs (Intel Xeon).", "Together these used 8.9 vCPU-minutes."]}}